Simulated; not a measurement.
{"formula": "BaZnOSe", "space_group": "P3m1", "property": "elastic stiffness", "method": {"name": "r²SCAN, from the stresses under strains of about 1% with the atoms relaxed, at 0 K", "program": "dft", "known_error": "In our tests of r²SCAN on semiconductors and insulators without moments, the bulk modulus was typically 6% from the measured one (167 crystals), and the shear modulus 4%, mostly too high (57)."}, "notes": ["The constants are the independent ones, in Voigt's notation, with x along a and y in the plane of a and b.", "The first three moduli are a polycrystal's, as Hill's means of Reuss's and Voigt's bounds, and they give the sound speeds and the Debye temperature. The hydrostatic bulk modulus is a single crystal's, in the limit of zero pressure. The minimum conductivity is Cahill's estimate of what vibrations alone would carry in the same solid fully disordered, at high temperature, and isn't the crystal's.", "An elastically stable crystal can still have unstable vibrations.", "The remaining notes are on the crystal's structure and ground state.", "The gap of an oxide of Zn, Cd, In or tetravalent Sn in r²SCAN is often half the real one."], "caution": "The crystal's structure or ground state is in some doubt; see the notes after the results.", "values": {"bulk_modulus_GPa": 56.7, "shear_modulus_GPa": 22.5, "young_modulus_GPa": 59.5, "poisson_ratio": 0.32, "elastically_stable": true, "elastic_constants_GPa": {"C11": 98.1, "C12": 46.0, "C13": 38.9, "C33": 73.6, "C44": 25.5, "C14": -12.9}, "density_g_per_cm3": 5.39, "hydrostatic_bulk_modulus_GPa": 55.8, "bulk_modulus_bounds_GPa": [55.8, 57.5], "shear_modulus_bounds_GPa": [19.8, 25.2], "universal_anisotropy_index": 1.4, "bulk_over_shear_modulus": 2.52, "young_moduli_along_x_y_z_GPa": [56.6, 56.6, 52.6], "linear_compressibilities_along_x_y_z_per_TPa": [4.58, 4.58, 8.75], "longitudinal_sound_speed_km_per_s": 4.01, "transverse_sound_speed_km_per_s": 2.04, "mean_sound_speed_km_per_s": 2.29, "debye_temperature_K": 240, "minimum_lattice_thermal_conductivity_W_per_m_K": 0.56}, "structure": {"cell": {"a": 4.149, "c": 6.158}, "sites": [["Ba", "1a", 0, 0, 0], ["Zn", "1b", "1/3", "2/3", 0.442], ["O", "1b", "1/3", "2/3", 0.1351], ["Se", "1c", "2/3", "1/3", 0.5842]], "relaxed_in": "r²SCAN", "starting_structure": "a calculated one from the Alexandria database"}, "ground_state": {"method": "r²SCAN", "program": "dft", "energy_above_hull_meV_per_atom": 63, "magnetic_order": "none"}, "notes_on_the_results": {"notes": ["The remaining notes are on the crystal's structure and ground state.", "Another structure of this formula, one from OQMD in space group P6_3mc, lies 25 meV per atom below the crystal."]}, "run_times": {"this_property": ["r²SCAN relaxation in a fixed cell for the elastic constants, 4 runs (4 atoms, 240 k-points, 4 steps): 29 to 34 s each on 4 vCPUs (Intel Xeon), summing to 2.1 min."]}}